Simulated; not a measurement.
{"formula": "SnPO3F", "space_group": "P2_1/c", "property": "Seebeck coefficient against doping and temperature", "of": {"carriers": "holes"}, "method": {"name": "Boltzmann equation at a constant relaxation time, on HSE06's bands with spin–orbit coupling, as our own script fitted them to its levels and r²SCAN's", "program": "The DFT code and BoltzTraP2 26.3.1", "known_error": "In our only tests with gaps over 1 eV in r²SCAN, on three oxides and TiCoSb, whose gaps reach 2.2 eV, it fell short of all 14 measured coefficients, typically by a third. Our checks add no k-points between the lines that a note describes, so a value can occasionally be off by several times what they show, above all where many bands cross near an edge, as in a supercell."}, "notes": ["Each mass is that of one parabolic band with as many holes and the same conductivity or Seebeck coefficient.", "While one sign of carrier conducts, the coefficient depends on how the relaxation time changes with energy, and not on its length. The second set of values has scattering in proportion to the density of states, which in doped crystals missed measurements by more, nearly always falling short, and sometimes had the wrong sign.", "The highest power factor is sought among the dopings of 10¹⁷ to 10²¹ per cm³ that give the coefficient the carriers' own sign, and leave the Fermi level within 0.5 eV of the gap.", "Doping only moves the Fermi level in the static crystal's bands, which is crude at 10²¹ per cm³. Phonon drag and polarons are left out, and whether the crystal can be so doped or so heated isn't calculated.", "The remaining notes are on the crystal's structure and ground state.", "The gap in r²SCAN+rVV10 is typically 20 to 30% too narrow, by our tests."], "caution": "Some of these results are doubtful; see the notes after them.", "values": {"net_doping_per_cm3": [1e+18, 1e+19, 1e+20, 1e+21], "seebeck_coefficient_microvolt_per_K": {"300 K": [572, 375, 191, 69], "600 K": [677, 479, 285, 118], "900 K": [730, 531, 335, 150]}, "seebeck_coefficient_with_scattering_by_density_of_states_microvolt_per_K": {"300 K": [511, 314, 132, 42], "600 K": [609, 412, 220, 81], "900 K": [671, 473, 279, 113]}, "seebeck_coefficient_by_axis_microvolt_per_K": {"best conducting": {"300 K": [572, 375, 191, 74], "600 K": [684, 487, 293, 121], "900 K": [736, 538, 341, null]}, "second": {"300 K": [578, 381, 197, 68], "600 K": [677, 479, 285, 118], "900 K": [729, 531, 334, 149]}, "third": {"300 K": [542, 344, 155, null], "600 K": [610, 412, 215, 31], "900 K": [655, 456, 259, 79]}}, "conductivity_over_relaxation_time_1e18_per_ohm_m_s": {"300 K": [0.019, 0.19, 1.8, 15], "600 K": [0.016, 0.16, 1.6, 14], "900 K": [0.015, 0.15, 1.5, 13]}, "conductivity_over_relaxation_time_by_axis_1e18_per_ohm_m_s": {"best conducting": {"300 K": [0.026, 0.26, 2.5, 23], "600 K": [0.024, 0.24, 2.3, 22], "900 K": [0.022, 0.22, 2.2, null]}, "second": {"300 K": [0.025, 0.25, 2.5, 21], "600 K": [0.023, 0.23, 2.3, 20], "900 K": [0.021, 0.21, 2.0, 19]}, "third": {"300 K": [0.0046, 0.045, 0.4, 1.3], "600 K": [0.0027, 0.027, 0.25, 1.1], "900 K": [0.0017, 0.017, 0.16, 0.91]}}, "fermi_level_below_the_valence_band_top_eV": {"300 K": [-0.11, -0.04, 0.03, 0.16], "600 K": [-0.27, -0.15, -0.03, 0.15], "900 K": [-0.47, -0.29, -0.1, 0.12]}, "conductivity_mass_in_electron_masses": {"300 K": [1.5, 1.5, 1.6, 1.9], "600 K": [1.7, 1.7, 1.7, 2.0], "900 K": [1.9, 1.9, 1.9, 2.1]}, "seebeck_mass_in_electron_masses": {"300 K": [1.8, 1.8, 1.9, 2.4], "600 K": [2.1, 2.1, 2.1, 2.2], "900 K": [2.1, 2.1, 2.1, 2.0]}, "highest_power_factor_over_relaxation_time_1e10_W_per_m_K2_s": {"300 K": null, "600 K": 21, "900 K": 30}, "doping_at_that_power_factor_per_cm3": {"300 K": null, "600 K": 7e+20, "900 K": 8e+20}, "seebeck_coefficient_at_that_power_factor_microvolt_per_K": {"300 K": null, "600 K": 145, "900 K": 165}, "with_a_coefficient_of_at_least_100_microvolt_per_K": {"highest_power_factor_over_relaxation_time_1e10_W_per_m_K2_s": {"300 K": 7.8}, "doping_at_that_power_factor_per_cm3": {"300 K": 5e+20}, "seebeck_coefficient_at_that_power_factor_microvolt_per_K": {"300 K": 101}}, "gap_of_these_bands_eV": 4.43}, "structure": {"cell": {"a": 4.623, "b": 12.443, "c": 6.099, "beta": 98.1}, "sites": [["Sn", "4e", 0.0289, 0.1249, 0.2655], ["P", "4e", 0.4029, 0.6483, 0.8419], ["O", "4e", 0.2132, 0.7302, 0.7071], ["O", "4e", 0.2401, 0.5752, 0.9829], ["O", "4e", 0.3138, 0.1948, 0.5387], ["F", "4e", 0.4998, 0.5718, 0.6614]], "relaxed_in": "r²SCAN+rVV10", "starting_structure": "a calculated one from the Materials Project"}, "ground_state": {"method": "r²SCAN+rVV10", "program": "dft", "energy_above_hull_meV_per_atom": 0, "magnetic_order": "none"}, "notes_on_the_results": {"notes": ["The bands are r²SCAN's, corrected by a fit to HSE06's own levels at 37 k-points. Near the edges the fit misses a point that is left out of it by about 1 meV, on average.", "The bands have a gap of 4.43 eV, against a gap of 3.72 eV in r²SCAN with spin–orbit coupling.", "The sums count the calculated bands' states within 1.2 eV of the band edges, with BoltzTraP2's limit on the Fermi function's argument (fd._FD_XMAX) set to 60. For the second set, our script finds the mean squared velocity at each energy in bins of 0.005 meV, on up to eight randomly shifted k-meshes.", "BoltzTraP2 interpolated the bands from 864 k-points that symmetry leaves distinct, and misses further points near the edges by about 1 meV. The crystal's lattice planes lie up to 12.4 Å apart, so each k-point near a band edge was put on a line of 16 across the zone, at right angles to those planes. As a check, the sums were repeated with lines of half as many, and with a Fourier series that is smoother from one line to the next, each time with other random shifts. That changes the given tables of Seebeck coefficients and conductivities by 5% or less, with a coefficient's size taken as at least 86 μV/K and at most 500. Any that it changes by over 5%, or doesn't give, is null, as is an axis's coefficient wherever its conductivity is. So is any mass or power factor that rests on one, or itself changes by over 10%, or whose best doping isn't settled.", "The values without an axis are for grains of all orientations side by side. In so low a symmetry the axes are the conductivity's principal ones, which are found anew at each doping and temperature. It can conduct under 5% as well along the third as it does at best, so the coefficient there is of little use."]}, "run_times": {"this_property": ["r²SCAN single point (24 atoms, 24 k-points): 14 s on 4 vCPUs (AMD EPYC).", "r²SCAN single point (24 atoms, 112 k-points): 11 s on 16 vCPUs (AMD EPYC).", "r²SCAN single point with band energies, 2 runs (24 atoms, 24 k-points): 7 s (bands at 24 k-points) and 13 s (bands at 92 k-points) on 16 vCPUs (AMD EPYC).", "r²SCAN+SOC single point with band energies, 15 runs (24 atoms, 24 k-points): from 22 s (bands at 11 k-points) to 3.4 min (bands at 83 k-points) on 16 vCPUs, summing to 23 min.", "Gaussian-process model of a hybrid's correction to the bands, 3 runs: 1 to 3 s each on 4 vCPUs (Intel Xeon), summing to 5 s.", "HSE06+SOC single point with band energies, 3 runs (24 atoms, 12 k-points, light settings): from 2.0 min (bands at 9 k-points) to 3.0 min (bands at 12 k-points) on 32 vCPUs (AMD EPYC), summing to 7.0 min.", "BoltzTraP2, band interpolation and Boltzmann transport, 3 runs (24 atoms, 7 bands): from 15 s (465 irreducible k-points) to 27 s (864 irreducible k-points) on 4 vCPUs (AMD EPYC), summing to 67 s.", "Together these used 10 vCPU-hours."]}}